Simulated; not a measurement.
{"material": "amorphous SiO₂/largely crystalline HfO₂ with an oxide layer of 50% Dy and 50% Nb", "family": "dipole layers between amorphous silica and largely crystalline hafnia", "design": {"dopant": "Dy", "codopant": "Nb", "share": 50}, "added_cations_1e14_per_cm2": {"Dy": 3.63, "Nb": 3.63}, "method": "Learned potentials made this structure. NEP89 quenched the two films, and PET-MAD relaxed them, and then, with every mass set to 25 u, melted the middle of the stack at 5000 K, held it at 3200 K for 4.5 ps, cooled it to 1400 K in 9 ps and then to 100 K, and relaxed it. r²SCAN in our DFT code at 500 eV (PAW, Γ point, dipole correction) then relaxed it for up to 12 steps, towards 0.12 eV/Å. Atoms tagged 0 stayed where the potentials put them, and those tagged 2 moved as one body. The undoped stacks' and crystalline oxides' values were calculated beforehand in our DFT code, with the same PAW files. A threshold shift is the vacuum step of a blank, which is the same stack with a layer of HfO₂, less this stack's. The learned potential is poor for open 4f shells, so it melted Y in place of Dy, and only the DFT relaxation tells the two apart. There Dy is trivalent, with its 4f electrons held in the core, so their levels are left out of the gap.", "check_against_measurements": "This method missed its check: for six elements, differences between mean shifts were 0.32 V off, where 0.25 was allowed and predicting no change gives 0.44. That supports a large change's direction, and not its size. The other quantities are unchecked. Measured with Dy alone, in other stacks: about −0.25 V from a 1 nm cap, of which an unknown share reached the interface (Van Elshocht et al., Journal of Vacuum Science and Technology B 27, 209, 2009). No measured shift was compared for Nb.", "limits": "There is no silicon channel, gate metal or fixed charge, and the layer was put at the interface by hand. The potentials have no explicit long-range electrostatics. PET-MAD's energies favour large dipoles more than r²SCAN's do, so it probably exaggerates differences between layers. The slab's free faces can set its gap. The melt's height is fixed by an assumed volume for each oxide, which the added thickness mostly repeats.", "note": "This is one small glass. Its step scatters from glass to glass by 0.6 to 1.2 V, depending on the layer, so only the mean of many is a prediction. A state's shares are as our DFT code divides it among the atoms, and another division would give other shares.", "caution": "Some of these results are doubtful; see the notes after them.", "zero_of_the_shifts": "The blank only adds HfO₂ to HfO₂, which should shift nothing, yet its vacuum step lies 0.26 ± 0.05 V from that of the stack with no layer, for an unknown cause. So the zero of these shifts is unsure by about that much, and those from the blank were mostly more negative than the measured ones.", "threshold_shift_of_all_cells_V": {"mean": -0.308, "standard_error": 0.074, "cells": 126, "mean_from_the_stack_with_no_layer": -0.041}, "r2SCAN": {"vacuum_step_hafnia_less_silica_eV": -0.942, "slab_gap_eV": 3.145, "highest_filled_state_shares": {"Si": 0.0, "O": 0.96, "Hf": 0.04, "Dy": 0.0, "Nb": 0.0}, "lowest_empty_state_shares": {"Si": 0.0, "O": 0.31, "Hf": 0.07, "Dy": 0.0, "Nb": 0.62}, "threshold_shift_V": -0.853, "largest_force_left_eV_per_angstrom": 0.42, "dopants": {"Dy": {"effective_coordination_number": 5.71, "oxygen_bond_angstrom": 2.269, "share_of_its_oxygens_on_Si": 0.25, "share_of_its_oxygens_on_Hf": 0.55}, "Nb": {"effective_coordination_number": 4.59, "oxygen_bond_angstrom": 1.927, "share_of_its_oxygens_on_Si": 0.06, "share_of_its_oxygens_on_Hf": 0.61}}, "Si_O_Si_bridges": 44, "oxygens_on_one_Si": 8, "O_O_bonds": 0}, "structure_from_the_learned_potentials": {"cell_angstrom": [10.5, 10.5, 29.0], "elements": "Si O O Si O O Si O O O O O O O O O O O Si Si O Si O O O O Si Si O O Si O O Si Si O Si O Si Si O O O O Si Si O O O O O O O Si Si O O O Si Si Si O O Si O O O Si O O O Si O O O O Hf O O O O Hf O O O O Hf O O O O O O Hf O Hf O O Hf O O O O Hf Hf Hf Hf Hf O Hf Hf Hf Hf O Hf Hf Hf O Hf O O O O Hf O Hf O O O O O O O O O O Hf O O Hf O Hf O O O O O O Dy O Nb O Nb O O Dy O Dy O Nb O O Dy Nb O O O O", "tags": "001001101000110110010000100110111011001001111000011011011100100101110101111211211112112222121222212212221121211121221122111221112212122211222112111111111111111111111111", "positions_angstrom": [[9.808, 4.388, 5.827], [6.827, 3.411, 7.621], [4.69, 9.79, 13.972], [0.954, 9.727, 6.274], [6.502, 7.398, 5.278], [4.973, 6.685, 9.645], [2.975, 4.524, 9.072], [2.878, 5.903, 8.183], [8.221, 7.28, 9.641], [0.759, 0.532, 5.289], [5.803, 4.938, 5.83], [9.678, 7.114, 7.282], [5.443, 5.757, 12.266], [5.22, 0.537, 11.152], [9.866, 4.404, 7.442], [3.039, 8.316, 9.117], [10.39, 0.935, 11.644], [4.779, 7.23, 7.116], [6.358, 0.833, 6.262], [9.243, 1.394, 10.597], [8.28, 4.0, 5.433], [10.03, 7.358, 5.719], [0.396, 3.266, 5.334], [7.738, 0.859, 7.161], [6.006, 2.48, 9.916], [0.888, 8.255, 5.593], [6.811, 3.658, 6.024], [0.469, 8.033, 12.521], [2.905, 9.937, 11.186], [4.859, 0.7, 6.979], [10.319, 3.995, 8.965], [3.504, 7.4, 11.608], [6.825, 4.816, 9.75], [3.263, 0.778, 7.413], [5.92, 3.702, 8.916], [3.405, 4.909, 10.632], [3.914, 7.117, 8.459], [10.159, 9.804, 7.296], [6.228, 1.81, 11.348], [6.037, 6.415, 6.474], [4.265, 3.652, 8.44], [7.46, 6.596, 14.09], [5.963, 2.634, 12.723], [1.46, 3.91, 9.055], [4.427, 6.133, 11.097], [0.844, 1.93, 6.139], [7.196, 6.24, 7.632], [6.655, 10.052, 5.281], [10.175, 5.834, 5.153], [3.079, 2.065, 11.336], [9.364, 7.97, 12.584], [2.39, 1.992, 6.702], [1.057, 8.112, 11.0], [3.659, 0.773, 10.627], [7.415, 8.677, 5.676], [0.813, 9.461, 13.26], [9.699, 2.728, 9.799], [3.347, 0.846, 9.023], [9.21, 0.554, 7.808], [8.287, 7.394, 8.051], [0.101, 0.468, 13.201], [6.299, 2.237, 5.418], [8.869, 8.301, 5.031], [2.621, 8.442, 10.694], [10.222, 1.77, 7.339], [9.602, 5.178, 9.81], [7.845, 1.462, 11.465], [8.119, 5.712, 10.178], [7.6, 8.695, 7.318], [9.039, 0.327, 9.393], [2.43, 9.941, 6.942], [7.95, 7.22, 12.664], [3.554, 3.092, 17.39], [0.7, 5.895, 18.239], [9.126, 2.376, 18.956], [6.113, 9.095, 23.957], [9.916, 4.181, 18.539], [2.556, 8.122, 20.183], [2.614, 9.098, 23.959], [6.112, 2.368, 18.159], [1.115, 8.329, 18.231], [7.912, 6.516, 19.687], [7.128, 7.596, 18.152], [4.359, 6.692, 21.955], [5.794, 3.086, 15.331], [8.148, 3.858, 14.048], [4.357, 2.694, 23.531], [9.611, 6.656, 23.916], [0.861, 9.417, 22.146], [2.611, 3.843, 23.969], [1.142, 4.192, 14.004], [6.108, 1.401, 23.902], [9.839, 0.096, 20.274], [2.611, 0.032, 22.426], [0.853, 1.446, 21.946], [6.113, 0.032, 22.429], [4.357, 1.442, 21.945], [2.04, 5.744, 16.224], [9.612, 0.036, 22.432], [9.613, 9.1, 23.964], [3.98, 5.926, 18.138], [4.362, 9.415, 22.14], [7.861, 1.445, 21.95], [4.363, 7.948, 23.536], [0.79, 1.474, 19.826], [9.767, 9.508, 18.553], [0.858, 2.694, 23.536], [9.959, 4.054, 15.075], [6.106, 3.843, 23.959], [0.92, 6.983, 19.957], [7.69, 6.637, 16.346], [6.158, 4.702, 13.978], [7.864, 7.948, 23.536], [0.311, 3.716, 16.822], [6.109, 5.283, 22.435], [2.61, 5.284, 22.441], [4.267, 6.859, 19.822], [4.618, 8.723, 18.999], [0.862, 7.95, 23.541], [9.609, 1.404, 23.907], [7.976, 10.398, 18.127], [9.443, 8.204, 16.828], [1.215, 3.354, 19.267], [9.611, 5.286, 22.442], [7.864, 6.694, 21.954], [2.752, 9.629, 18.711], [9.516, 7.918, 19.773], [6.084, 5.908, 20.265], [7.862, 4.168, 22.149], [7.865, 9.417, 22.144], [9.641, 5.374, 20.291], [2.611, 6.655, 23.912], [6.756, 8.323, 12.448], [2.607, 1.401, 23.897], [0.86, 4.17, 22.154], [6.114, 6.652, 23.907], [2.565, 5.858, 14.343], [6.503, 8.354, 15.651], [4.356, 4.165, 22.144], [7.859, 2.697, 23.536], [9.608, 3.845, 23.968], [2.508, 4.654, 18.035], [2.505, 0.419, 20.184], [0.857, 6.697, 21.958], [2.533, 5.547, 20.196], [6.25, 5.475, 15.831], [9.244, 0.628, 14.008], [1.64, 8.331, 15.67], [2.786, 2.781, 13.275], [1.191, 6.857, 13.31], [7.758, 1.772, 17.706], [4.112, 7.19, 14.421], [4.775, 2.033, 16.413], [8.558, 2.512, 16.205], [6.414, 0.765, 16.207], [5.999, 9.418, 17.464], [9.694, 5.966, 15.666], [7.452, 1.737, 14.313], [3.953, 4.498, 13.979], [0.57, 7.216, 16.605], [3.798, 10.392, 17.062], [3.662, 1.608, 14.97], [2.696, 10.136, 14.875], [5.575, 8.224, 13.998], [0.854, 0.298, 18.16], [8.313, 5.349, 18.003], [1.337, 1.223, 13.932], [8.051, 5.89, 11.765]]}, "structure_after_r2SCAN": {"cell_angstrom": [10.5, 10.5, 29.0], "elements": "Si O O Si O O Si O O O O O O O O O O O Si Si O Si O O O O Si Si O O Si O O Si Si O Si O Si Si O O O O Si Si O O O O O O O Si Si O O O Si Si Si O O Si O O O Si O O O Si O O O O Hf O O O O Hf O O O O Hf O O O O O O Hf O Hf O O Hf O O O O Hf Hf Hf Hf Hf O Hf Hf Hf Hf O Hf Hf Hf O Hf O O O O Hf O Hf O O O O O O O O O O Hf O O Hf O Hf O O O O O O Dy O Nb O Nb O O Dy O Dy O Nb O O Dy Nb O O O O", "tags": "001001101000110110010000100110111011001001111000011011011100100101110101111211211112112222121222212212221121211121221122111221112212122211222112111111111111111111111111", "positions_angstrom": [[9.808, 4.388, 5.827], [6.827, 3.411, 7.621], [4.681, 9.611, 13.79], [0.954, 9.727, 6.274], [6.502, 7.398, 5.278], [4.915, 6.734, 9.705], [2.952, 4.511, 9.055], [2.878, 5.903, 8.183], [8.177, 7.256, 9.636], [0.759, 0.532, 5.289], [5.803, 4.938, 5.83], [9.678, 7.114, 7.282], [5.133, 5.958, 12.437], [5.055, 0.497, 11.083], [9.866, 4.404, 7.442], [2.995, 8.332, 9.024], [10.241, 0.98, 11.716], [4.779, 7.23, 7.116], [6.358, 0.833, 6.262], [9.144, 1.378, 10.597], [8.28, 4.0, 5.433], [10.03, 7.358, 5.719], [0.396, 3.266, 5.334], [7.738, 0.859, 7.161], [5.984, 2.395, 9.816], [0.888, 8.255, 5.593], [6.811, 3.658, 6.024], [0.18, 7.98, 12.226], [2.704, 9.919, 11.123], [4.859, 0.7, 6.979], [10.268, 3.99, 8.979], [3.209, 7.386, 11.5], [6.714, 4.807, 9.765], [3.263, 0.778, 7.413], [5.894, 3.674, 8.898], [3.387, 4.88, 10.608], [3.914, 7.117, 8.459], [10.159, 9.804, 7.296], [6.1, 1.729, 11.253], [6.037, 6.415, 6.474], [4.265, 3.652, 8.44], [7.364, 6.951, 14.06], [5.769, 2.573, 12.595], [1.419, 3.926, 9.067], [4.244, 6.192, 11.1], [0.844, 1.93, 6.139], [7.196, 6.24, 7.632], [6.655, 10.052, 5.281], [10.175, 5.834, 5.153], [2.882, 2.028, 11.338], [9.074, 8.116, 12.194], [2.39, 1.992, 6.702], [0.842, 8.121, 10.734], [3.493, 0.758, 10.621], [7.415, 8.677, 5.676], [0.594, 9.334, 13.063], [9.638, 2.71, 9.803], [3.277, 0.87, 9.012], [9.21, 0.554, 7.808], [8.287, 7.394, 8.051], [-0.191, 0.306, 13.224], [6.299, 2.237, 5.418], [8.869, 8.301, 5.031], [2.419, 8.454, 10.543], [10.222, 1.77, 7.339], [9.5, 5.14, 9.84], [7.708, 1.389, 11.404], [8.02, 5.698, 10.192], [7.6, 8.695, 7.318], [9.03, 0.303, 9.388], [2.43, 9.941, 6.942], [7.707, 7.334, 12.527], [2.95, 2.931, 17.011], [0.185, 5.775, 18.09], [8.562, 2.296, 18.843], [5.549, 9.008, 23.825], [9.381, 4.073, 18.421], [2.014, 8.037, 20.04], [2.051, 9.011, 23.827], [5.513, 2.153, 18.037], [0.598, 8.207, 18.092], [7.374, 6.39, 19.558], [6.656, 7.509, 18.063], [3.796, 6.605, 21.823], [5.329, 2.948, 15.231], [7.717, 3.741, 13.987], [3.794, 2.607, 23.399], [9.047, 6.569, 23.784], [0.298, 9.33, 22.014], [2.048, 3.756, 23.837], [0.669, 4.081, 13.879], [5.545, 1.314, 23.77], [9.297, -0.005, 20.138], [2.048, -0.055, 22.294], [0.29, 1.36, 21.814], [5.55, -0.054, 22.297], [3.794, 1.355, 21.814], [1.548, 5.683, 16.021], [9.049, -0.051, 22.3], [9.049, 9.013, 23.832], [3.395, 5.721, 18.005], [3.799, 9.328, 22.008], [7.298, 1.358, 21.818], [3.799, 7.861, 23.404], [0.26, 1.353, 19.699], [9.235, 9.384, 18.442], [0.295, 2.607, 23.404], [9.52, 3.952, 14.965], [5.542, 3.756, 23.827], [0.406, 6.86, 19.828], [7.274, 6.607, 16.22], [5.706, 4.417, 13.845], [7.3, 7.862, 23.404], [-0.129, 3.627, 16.718], [5.546, 5.196, 22.303], [2.046, 5.197, 22.31], [3.702, 6.695, 19.675], [4.059, 8.55, 18.826], [0.298, 7.864, 23.409], [9.046, 1.317, 23.775], [7.45, 10.293, 18.064], [8.914, 8.082, 16.704], [0.699, 3.234, 19.114], [9.048, 5.199, 22.31], [7.301, 6.608, 21.822], [2.22, 9.514, 18.57], [8.998, 7.786, 19.642], [5.532, 5.794, 20.12], [7.298, 4.082, 22.017], [7.302, 9.33, 22.012], [9.097, 5.238, 20.146], [2.048, 6.568, 23.78], [6.39, 8.262, 12.237], [2.044, 1.314, 23.765], [0.297, 4.083, 22.022], [5.551, 6.566, 23.775], [2.131, 5.833, 14.146], [5.934, 8.183, 15.638], [3.793, 4.079, 22.012], [7.296, 2.61, 23.404], [9.045, 3.758, 23.836], [1.916, 4.466, 17.784], [1.981, 0.314, 20.04], [0.294, 6.61, 21.826], [1.974, 5.46, 20.108], [5.798, 5.529, 15.44], [8.887, 0.398, 13.93], [1.081, 8.257, 15.508], [2.272, 2.615, 13.265], [0.759, 6.696, 12.974], [7.206, 1.645, 17.606], [3.428, 7.417, 14.264], [4.262, 1.818, 16.243], [8.085, 2.364, 16.115], [5.996, 0.629, 16.087], [5.502, 9.299, 17.376], [9.251, 5.85, 15.553], [7.075, 1.525, 14.273], [3.473, 4.419, 13.788], [0.082, 7.12, 16.47], [3.346, 10.28, 16.895], [3.43, 1.31, 14.655], [2.542, 9.748, 14.594], [5.27, 7.924, 13.848], [0.319, 0.17, 18.052], [7.781, 5.23, 17.84], [1.001, 0.99, 14.068], [7.827, 5.888, 11.776]]}, "notes_on_the_results": {"known_limit": "Where our DFT code holds a lanthanide's 4f shell in the core, it uses pslibrary's PAW files with an added f projector. That projector was set by agreement with VASP, so a repeat in VASP isn't wholly independent. "}, "run_times": ["melt and quench of 2 cells with the learned potential PET-MAD, 64 runs (168 atoms): 1,987 to 5,715 s each on 4 vCPUs (AMD EPYC, Intel Xeon).", "r²SCAN relaxation in our DFT code, 127 runs (168 atoms): 121 to 622 s each on 16 vCPUs (AMD EPYC, Intel Xeon).", "HSE06 single point in our DFT code, 4 runs (168 atoms): 424 to 1,151 s each on 16 vCPUs (AMD EPYC, Intel Xeon)."]}